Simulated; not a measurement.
{"formula": "Sr2Ir2O7", "space_group": "Fd-3m", "property": "plasma frequency and Fermi velocity", "method": {"name": "r²SCAN", "program": "The DFT code and BoltzTraP2 26.3.1", "known_error": "In our tests on 28 metals, its plasma frequencies missed the measured ones by 13% in the median and were mostly too high, most of all in the magnets Fe and FeSn, at 1.7 and 2.6 times the measured."}, "notes": ["BoltzTraP2 interpolated the bands from 195 irreducible k-points. The sums over the Fermi surface are at 300 K, without spin–orbit coupling. The plasma frequency is Drude's, unscreened. All electrons are taken to have one mean free path λ, which isn't calculated. Correlations that make electrons heavier are left out.", "These are the figures of the magnetic order that is given, and can change much with that order.", "The remaining notes are on the crystal's structure and ground state.", "Without a U, r²SCAN can turn an insulating oxide or halide with moments into a metal.", "r²SCAN can give a metal moments that are too large, or that the real one lacks, and can choose the wrong order."], "caution": "The crystal's structure or ground state is in some doubt; see the notes after the results.", "structure": {"origin_choice": 2, "cell": {"a": 10.43}, "sites": [["Sr", "16c", 0, 0, 0], ["Ir", "16d", 0.5, 0.5, 0.5], ["O", "8a", 0.125, 0.125, 0.125], ["O", "48f", 0.433, 0.125, 0.125]], "relaxed_in": "r²SCAN", "starting_structure": "a calculated one from the Alexandria database"}, "values": {"plasma_frequency_eV": 2.2, "rms_fermi_velocity_1e5_m_per_s": 2.11, "resistivity_times_mean_free_path_1e-16_ohm_m2": 23.3, "spin_polarisation_of_current_percent": -41}, "ground_state": {"method": "r²SCAN", "program": "dft", "energy_above_hull_meV_per_atom": 70, "magnetic_order": "ferromagnetic"}, "notes_on_the_results": {"notes": ["The mean plasma frequency is 1.19 eV for the majority spin and 1.84 eV for the minority spin, which add in squares. In these sums the two spins have 0.10 and 0.43 states per eV and atom, with root-mean-square velocities of 2.60 and 1.97 × 10⁵ m/s. With one relaxation time, the current's spin polarisation is 41%, in favour of the minority spin.", "The remaining notes are on the crystal's structure and ground state.", "The crystal lies 70 meV per atom above another structure of this formula, one built by analogy with a form of Sr₂Sb₂O₇, in space group Imma.", "Spin–orbit coupling takes the ground state's density of states at the Fermi level from 0.55 to 0.39 per eV per atom. So large a change may come from a sharp peak, and is then unreliable."]}, "run_times": {"this_property": ["r²SCAN single point with band energies, 7 runs (22 atoms, 432 k-points, spin-polarised): from 16 s (bands at 35 k-points) to 75 s (bands at 320 k-points) on 16 vCPUs (AMD EPYC), summing to 5.2 min.", "BoltzTraP2, band interpolation and Boltzmann transport, 4 runs (22 atoms, 21 bands): from 6 s (20 irreducible k-points) to 8 s (195 irreducible k-points) on 4 vCPUs (Intel Xeon), summing to 26 s.", "Together these used 85 vCPU-minutes."]}}